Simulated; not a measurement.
{"formula": "TiO2", "space_group": "P4_2/mnm", "property": "point defect", "of": {"defect": "F on O's site"}, "method": {"name": "r²SCAN supercell at one k-point, searched from several starting structures in PBEsol, corrected for its size, and set against HSE06's band edges, with the energies of the states that are stable or nearly so from a larger supercell of 192 atoms", "program": "VASP 6.6.1, with our DFT code for the band edges and the permittivity, and pydefect 0.10.1 for the correction", "known_error": "Twenty donors' levels were 0.15 eV from measured ones on average, but the seven deeper than 0.1 eV were 0.4 off and the worst 1.4; formation energies were 0.5 eV off for Schottky and Frenkel pairs, nearly all in halides, and a like calculation of neutral oxygen vacancies was 0.8 eV off; those tests had no larger supercell."}, "notes": ["Only the nearest neighbours are listed, so longer bonds may be left out. In such a compound of Ti, HSE06's gap may be too wide as well as too narrow, and the levels' depths err with it. The edges' error also passes into the formation energies of charged states, and of those with a shallow or localised carrier.", "The remaining notes are on the crystal's structure and ground state.", "A real form can lie above another if it is made at high pressure or temperature. DFT can also misrank two forms, as r²SCAN puts rutile above anatase, and hcp Co above bcc.", "The gap in r²SCAN is typically 20 to 30% too narrow, by our tests."], "caution": "Some of these results are doubtful; see the notes after them.", "values": {"host_band_gap_eV": 3.38, "stable_charges": [1, 0], "further_charges_may_be_stable": true, "transition_levels": [{"charges": "+1/0", "above_valence_band_eV": 3.2, "below_conduction_band_eV": 0.18, "kind": "electron localised at the defect"}], "formation_energy_with_fermi_level_at_valence_band_top_eV": {"+1": -2.92, "0": 0.28}, "formation_energy_with_fermi_level_in_mid_gap_eV": -1.23, "growth_for_these_energies": {"favours_the_defect": "most", "chemical_potentials_from_elements_at_0_K_eV": {"F": -4.24, "O": -3.72}, "in_equilibrium_with": ["solid Ti₆O₁₁F (structure by analogy)"]}, "unpaired_electrons": {"+1": 0, "0": 1}, "capture_of_a_carrier": {"charge_before": 0, "captures": "hole", "zero_phonon_line_eV": 3.2, "relaxation_energy_eV": 0.71, "mean_phonon_energy_meV": 82, "huang_rhys_factor": 8.7, "classical_barrier_to_nonradiative_capture_eV": 2.17, "emission_peak_if_radiative_eV": 2.49, "emission_width_at_300_K_eV": 0.59}}, "structure": {"cell": {"a": 4.597, "c": 2.954}, "sites": [["Ti", "2a", 0, 0, 0], ["O", "4f", 0.3046, 0.3046, 0]], "relaxed_in": "r²SCAN", "starting_structure": "a measured one from the Crystallography Open Database"}, "ground_state": {"method": "r²SCAN", "program": "our DFT code", "energy_above_hull_meV_per_atom": 14, "magnetic_order": "none"}, "notes_on_the_results": {"notes": ["Charges from +1 to −1 were calculated, in a supercell of 78 atoms whose images lie 9.7 Å apart. There, at one mean-value k-point, away from Γ, VASP relaxed eight defect structures with PBEsol, and then, with r²SCAN, the best at each charge that the defect held. A relaxation stops, often at its first step in the second functional, once it is predicted to gain under 4 meV more in the first or 8 meV in the second, and that gain is counted. One that runs out of steps may have up to 50 meV left. The size correction (after Kumagai and Oba) uses a static permittivity of over 200.", "Aligned by the mean electrostatic potential, HSE06's valence-band top lies 0.62 eV below r²SCAN's, and its conduction-band bottom 0.57 eV above r²SCAN's, whose gap is 2.19 eV with the supercell's settings. Unless it is said below, a deep level stays put while those edges move, so its depth changes by that edge's shift.", "With r²SCAN, VASP also relaxed the states that are stable or nearly so in a larger supercell, of 192 atoms whose images lie 13.0 Å apart, and corrected them likewise. That changed their energies by 0.00 eV at +1 and 0.00 eV at 0 with the electron trapped. The results include those changes, while the structures, the relaxation that follows a capture and any other state's energy are the first cell's. Counting from the valence-band top, the first cell alone gave (+1/0) at 3.20 eV.", "At the level (+1/0) the electron is localised on a pair of Ti that were 2.92 Å apart. Its energy is taken from the orbital that it fills, in the distorted cell with that orbital empty, since r²SCAN would spread it out, and moves with the conduction-band bottom from r²SCAN to HSE06. It isn't known whether the defect can turn negative, since no starting structure put a second electron into the first one's distortion.", "At a charge of +1, it has 3 Ti at 2.12 Å and 1 O at 2.55 Å, where O had 3 Ti at 1.95 to 1.98 Å and 1 O at 2.54 Å. At a charge of 0 the defect has the localised electron. It is shared by two Ti, which close from 2.92 to 2.80 Å and hold 51% and 28% of its orbital.", "At a charge of 0 the defect can capture a hole from the valence-band top, which frees 3.20 eV. The atoms then move, by 1.5 amu^½ Å in mass-weighted distance, and give 0.71 eV to phonons, so the emission peaks at 2.49 eV. Of that relaxation, 0.25 eV is the correction for the cell's size, mostly for the ions' polarisation beyond it. The motion and its forces are only those within the cell. By the forces that set off that motion, the phonons' mean energy is 82 meV, and so the Huang–Rhys factor is 8.7. That makes the band 0.57 eV wide at half its height in the cold, and 0.59 eV at 300 K. The two states' parabolas cross 2.2 eV up, which is the classical barrier to capture without light. Any error in HSE06's gap passes into these energies. Stiff modes rule the phonons' mean energy, so the Huang–Rhys factor is a lower bound. In our tests in GaN, this method's emission peaks were 0.15 to 0.9 eV too low.", "F₂ and O₂ are taken as no richer than at 1000 K and 1 bar, and all else is at 0 K. With the Fermi level less than 2.92 eV above the valence-band top its energy is below zero, so it would form until it had pushed the Fermi level back.", "The remaining notes are on the crystal's structure and ground state.", "The crystal lies 14 meV per atom above another structure of this formula, a measured one (COD 7206075) in space group I4_1/amd."]}, "run_times": {"this_property": ["Our DFT code, r²SCAN single point (6 atoms, 144 k-points): 5 s on 4 vCPUs (AMD EPYC).", "Our DFT code, HSE06 single point with band energies (6 atoms, 200 k-points, bands at 3 k-points): 17 s on 16 vCPUs (AMD EPYC).", "Our DFT code, r²SCAN single point with band energies (6 atoms, 490 k-points, bands at 4 k-points): 9 s on 4 vCPUs (Intel Xeon).", "Our DFT code, r²SCAN DFPT Γ-point phonons, permittivity and Born charges with their ground state (6 atoms, 216 k-points, 216-point k-mesh for the density and further k-points of its own for the field's response): 23 s on 4 vCPUs (AMD EPYC).", "Our DFT code, r²SCAN DFPT Γ-point phonons with their ground state (6 atoms, 882 k-points): 14 s on 16 vCPUs (AMD EPYC).", "pydefect, finite-size charge corrections, 16 runs: 2 to 4 s each on 4 vCPUs, summing to 40 s.", "Its runs, timed or not, include those on the perfect crystal, and any on an element, but not those behind its hull of competing phases."]}}